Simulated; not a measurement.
{"material": "amorphous Co₂₅Cu₁₈.₈Nb₁₈.₈Ti₁₈.₈Zr₁₈.₈", "nominal_atomic_percent": {"Co": 25.0, "Cu": 18.8, "Nb": 18.8, "Ti": 18.8, "Zr": 18.8}, "how_its_cells_were_made": "The learned potential PET-OMat-S 1.0 cooled 6 melts of about 96 atoms (starting temperature 1700 to 1900 K) at 13 to 15 K/ps, with its pressure corrected to DFT's, to 45% of their starting temperature, and then to 300 K in a few ps. VASP, in r²SCAN at one k-point, with collinear spin from a ferromagnetic start, then relaxed each glass's atoms and volume at 0 K. So fast a quench leaves more disorder than a real glass has, and the composition may really crystallise or unmix.", "cell": "Number 2 of 5. One cell's values scatter about the glass's.", "atoms_in_the_cell": {"Co": 24, "Cu": 18, "Nb": 18, "Ti": 18, "Zr": 18}, "structure": {"method": "A learned potential's quench, relaxed in r²SCAN by VASP.", "cubic_cell_side_angstrom": 11.455, "positions_angstrom": {"Co": [[1.48, 1.76, 4.08], [4.75, 6.11, 8.11], [6.63, 9.3, 0.55], [6.34, 7.91, 7.15], [10.49, 1.16, 3.21], [10.38, 7.7, 10.52], [7.16, 9.06, 2.93], [8.29, 1.86, 0.17], [5.12, 5.99, 3.73], [6.09, 0.56, 6.37], [11.12, 9.97, 2.49], [6.21, 1.64, 3.97], [8.5, 6.97, 6.08], [8.89, 10.63, 3.4], [1.95, 4.84, 1.06], [2.61, 10.66, 9.47], [2.21, 9.48, 2.2], [7.67, 3.52, 4.83], [1.1, 1.24, 11.22], [4.79, 9.67, 6.25], [9.53, 6.32, 1.32], [4.19, 8.64, 3.85], [4.86, 7.55, 0.13], [9.82, 10.14, 10.18]], "Cu": [[6.05, 5.62, 10.48], [2.02, 3.51, 10.13], [8.14, 1.15, 7.87], [1.75, 5.71, 4.9], [2.85, 2.49, 0.91], [2.8, 8.74, 11.28], [1.57, 1.02, 6.37], [7.29, 4.48, 0.85], [10.58, 8.48, 6.36], [5.94, 1.32, 8.95], [3.79, 4.43, 6.17], [9.56, 3.99, 0.06], [1.04, 7.06, 6.81], [3.09, 11.25, 0.48], [10.72, 6.0, 5.34], [2.97, 2.65, 7.74], [11.22, 3.76, 8.74], [10.58, 1.91, 7.07]], "Nb": [[0.93, 3.83, 6.41], [4.49, 4.51, 0.76], [6.45, 6.87, 1.75], [8.2, 9.8, 5.83], [4.17, 1.11, 2.65], [7.31, 5.87, 8.1], [5.13, 10.54, 10.54], [8.98, 8.89, 0.84], [6.53, 8.11, 9.93], [0.09, 5.62, 2.69], [10.88, 3.28, 4.45], [7.81, 11.31, 10.36], [4.73, 3.93, 9.06], [3.84, 1.84, 5.35], [10.15, 10.9, 7.86], [2.94, 10.68, 4.63], [0.31, 7.87, 1.3], [1.33, 0.29, 2.28]], "Ti": [[9.92, 0.2, 1.17], [3.96, 0.08, 7.65], [3.27, 6.18, 10.48], [5.87, 10.76, 4.35], [1.28, 1.04, 8.78], [4.64, 9.56, 1.87], [0.85, 7.94, 9.29], [6.16, 5.38, 5.78], [6.21, 2.82, 6.75], [10.35, 6.01, 7.96], [6.47, 7.86, 4.68], [6.56, 10.29, 7.99], [2.2, 5.35, 8.16], [8.58, 6.22, 10.59], [5.75, 3.78, 3.23], [9.03, 4.01, 6.59], [3.68, 1.54, 10.17], [5.85, 2.16, 0.19]], "Zr": [[3.17, 6.87, 2.14], [7.02, 0.06, 1.89], [8.6, 2.78, 2.44], [0.22, 2.92, 1.4], [3.76, 7.22, 5.84], [9.62, 8.16, 3.73], [2.7, 3.87, 3.42], [11.15, 11.04, 5.0], [7.78, 3.41, 9.42], [1.16, 8.26, 4.21], [3.91, 8.5, 8.61], [8.93, 8.41, 8.46], [1.48, 9.75, 7.14], [0.24, 5.5, 10.83], [10.29, 1.65, 10.02], [8.49, 1.15, 5.21], [0.59, 10.29, 11.06], [8.39, 5.54, 3.75]]}}, "density": {"method": "The volume that VASP's r²SCAN gave after the learned potential's quench.", "known_error": "Against 31 measured amorphous metals it was 3% high on average, and its root-mean-square error in a change was 9%.", "g_per_cm3": 7.44}}